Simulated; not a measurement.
{"formula": "Sc5Sb3", "space_group": "Pnma", "property": "magnetic ground state among collinear orders", "method": {"name": "r²SCAN", "program": "dft", "known_error": "On metals with no moment on V to Ni or in an f shell in our tests, it told rightly whether a magnet has a net moment or is an antiferromagnet in 4 of 7, gave moments to 7 of 18 that have no magnetic order, and made weak magnets' moments several times too large. Its competing phases and elements may have used one too. Put on one zero, their energies agreed within 0.13 meV per atom in nine of ten, but about one magnetic run in fifty ended in another state."}, "notes": ["The moments are spins alone, and a site's is that within a sphere whose radius is about 0.4 of its atom's shortest bond.", "A label such as Sc1 counts that element's sites, in the structure's order.", "The values with spin–orbit coupling rest on a further run, with no atom moved and the spins started along c. All the others leave it out."], "caution": "Some of these results are doubtful; see the notes after them.", "structure": {"cell": {"a": 11.15, "b": 8.739, "c": 7.652}, "sites": [["Sc", "4c", 0.0056, 0.25, 0.026], ["Sc", "4c", 0.2306, 0.25, 0.324], ["Sc", "4c", 0.2874, 0.25, 0.8434], ["Sc", "8d", 0.0667, 0.0598, 0.6951], ["Sb", "4c", 0.477, 0.25, 0.0922], ["Sb", "8d", 0.1744, 0.5102, 0.0645]], "relaxed_in": "r²SCAN", "starting_structure": "a calculated one from the Materials Project"}, "values": {"magnetic_order": "antiferromagnetic", "kind_of_order_is_decided_in_this_method": false, "net_moment_μB_per_formula_unit": 0.0, "site_moments_μB": {"Sc1": [0.21, -0.21], "Sc2": [0.21, -0.21], "Sc4": [0.17, -0.17, 0.08, -0.08]}, "with_spin_orbit": {"sizes_of_spin_moments_μB": {"Sc": 0.0}}, "without_it_on_the_same_k_points": {"sizes_of_spin_moments_μB": {"Sc": {"from": 0.01, "to": 0.22}}}, "list_of_orders": [{"order": "the ground state's order (spins opposed in all of the Sc1–Sc4 pairs at 3.10 Å, half of the Sc1–Sc1 pairs at 4.39 Å and none of the Sc2–Sc2 pairs at 5.69 Å)", "energy_meV_per_magnetic_atom": -2.0}, {"order": "parallel spins (0.2 μB on only half of the Sc)", "energy_meV_per_magnetic_atom": 0}, {"order": "spins opposed in none of the Sc1–Sc4 pairs at 3.10 Å, half of the Sc1–Sc1 pairs at 4.39 Å and none of the Sc2–Sc2 pairs at 5.69 Å", "energy_meV_per_magnetic_atom": 0.5}]}, "ground_state": {"method": "r²SCAN", "program": "dft", "energy_above_hull_meV_per_atom": 0}, "notes_on_the_results": {"notes": ["By their coarse meshes of k-points, the list's energies can be several meV off.", "Learned potentials relaxed some other structures of this formula and put them higher, and DFT didn't calculate them, so one may still be lower.", "The magnetic order is undecided, since the lowest states are too close to rank with confidence. One of them has a net moment of 0.9 μB per formula unit, and the values are for another. Spins are opposed in all of the Sc1–Sc4 pairs at 3.10 Å and in none of the Sc1–Sc2 pairs at 3.27 Å. DFT often gives a metal weak moments that the real one lacks, so this one's may not be real.", "This is the lowest state found from 53 collinear starts. The list's distances and energies, per magnetic atom, are from rougher runs with fewer k-points, on the structure relaxed from parallel spins. With the full k-points, and relaxed only where that promised a gain, this state lies 1.9 meV per magnetic atom below parallel spins. Relaxing this order promised next to no gain, so its structure is the one to which the parallel start relaxed. The list leaves out further states, from +1.9 up. The atoms that count as magnetic here are 3/5 of the Sc.", "Spin–orbit coupling takes the ground state's density of states at the Fermi level from 0.61 to 0.79 per eV per atom. So large a change may come from a sharp peak, and is then unreliable.", "The moments vanish in a run with spin–orbit coupling, so the magnetic order that is given may exist only without it."]}}